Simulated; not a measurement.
{"formula": "PdPt5Zn6", "space_group": "P2/m", "property": "relaxed structure and formation energy", "method": {"name": "r²SCAN", "program": "our DFT code", "known_error": "On alloys and other crystals with few anions or none in our tests, it missed measured formation enthalpies by 0.05 eV per atom and volumes by 1.5% on average. Its competing phases and elements may have used any of our builds. Put on one zero, their energies agreed within 0.13 meV per atom in nine of ten, but about one magnetic run in fifty ended in another state."}, "notes": ["A learned potential took the relaxation's first steps, and DFT finished it. No distortion of lower symmetry was looked for, except any that an order of spins or orbitals brings, so the crystal may be unstable against one.", "The values with spin–orbit coupling rest on a further run, with no atom moved. All the others leave it out. In our tests on six compounds, our DFT code and VASP differed by 0.01 eV per atom on average in the coupling's effect on the formation energy.", "The hull is built from a list of measured and predicted phases of these elements, in the same method. Most of those were relaxed by a learned potential and then loosely by DFT, which in a few left the potential's cell as it was.", "In our tests the cohesive energies of 22 transition metals missed by 0.4 eV per atom on average, and a compound carries its elements' errors in proportion.", "The states at the Fermi level are averaged over about 0.1 eV.", "A label such as Pt1 counts that element's sites, in the structure's order.", "The formation energy is relative to fcc Pd (ferromagnetic in r²SCAN, unlike the real metal; the moments lower that metal by about 10 meV per Pd atom), fcc Pt and hcp Zn.", "Our list of phases has no other structure of this formula, so none was compared."], "structure": {"cell": {"a": 4.476, "b": 5.727, "c": 6.683, "beta": 98.79}, "sites": [["Pd", "1a", 0, 0, 0], ["Pt", "1b", 0, 0.5, 0], ["Pt", "2m", 0.3365, 0, 0.6693], ["Pt", "2n", 0.3346, 0.5, 0.6683], ["Zn", "2j", 0.5, 0.2499, 0], ["Zn", "4o", 0.165, 0.2499, 0.3341]], "relaxed_in": "r²SCAN", "before_relaxation": {"source": "a calculated one from the Alexandria database", "space_group": "P2/m", "cell": {"a": 4.534, "b": 5.775, "c": 6.753, "beta": 98.53}, "sites": [["Pd", "1a", 0, 0, 0], ["Pt", "1b", 0, 0.5, 0], ["Pt", "2m", 0.3368, 0, 0.6691], ["Pt", "2n", 0.3347, 0.5, 0.668], ["Zn", "2j", 0.5, 0.2497, 0], ["Zn", "4o", 0.1648, 0.2498, 0.334]]}}, "values": {"formation_energy_eV_per_atom": -0.631, "energy_above_hull_meV_per_atom": 0, "cohesive_energy_eV_per_atom": 4.07, "band_gap_eV": 0.0, "states_at_fermi_level_per_eV_per_atom": 0.19, "unenhanced_sommerfeld_coefficient_mJ_per_K2_per_mol_of_atoms": 0.44, "density_g_per_cm3": 14.46, "volume_Å3_per_atom": 14.11, "magnetic_order": "none", "formation_energy_with_spin_orbit_eV_per_atom": -0.603, "band_gap_with_spin_orbit_eV": 0.0, "states_at_fermi_level_with_spin_orbit_per_eV_per_atom": 0.19, "dimensions_of_bonding": 3, "is_polar": false, "nearest_neighbours_Å": {"Pt–Zn": 2.64, "Pd–Zn": 2.66}, "neighbours": {"Pd": "8 Zn at 2.66 Å and 4 Pt at 2.86 Å [cuboctahedron]", "Pt1": "8 Zn at 2.66 Å, 2 Pt at 2.86 Å and 2 Pd at 2.86 Å [cuboctahedron]", "Pt2": "8 Zn at 2.64 to 2.67 Å, 1 Pd at 2.86 Å and 3 Pt (2 at 2.86 and 1 at 2.88 Å) [cuboctahedron]", "Pt3": "8 Zn (4 at 2.65 and 4 at 2.66 Å) and 4 Pt (3 at 2.86 and 1 at 2.88 Å) [cuboctahedron]", "Zn1": "6 Pt (2 at 2.64, 2 at 2.65 and 2 at 2.66 Å), 2 Pd at 2.66 Å and 4 Zn (2 at 2.86 and 2 at 2.87 Å) [cuboctahedron]", "Zn2": "7 Pt (2 at 2.65, 4 at 2.66 and 1 at 2.67 Å), 1 Pd at 2.66 Å and 4 Zn (1 at 2.85, 1 at 2.86 and 2 at 2.87 Å) [cuboctahedron]"}, "lowest_mixture_of_other_formulas": [{"formula": "PdPt3Zn4", "space_group": "I4/mmm", "share_of_atoms": 0.667, "formation_energy_eV_per_atom": -0.628, "structure_is_by_analogy": true}, {"formula": "PtZn", "space_group": "P4/mmm", "share_of_atoms": 0.333, "formation_energy_eV_per_atom": -0.632, "structure_is_from": "the Materials Project"}], "energy_above_that_mixture_meV_per_atom": -1}, "notes_on_the_results": {"notes": ["The relaxed crystal is itself among the listed phases, one from Alexandria.", "No lower state came from starting with parallel spins."]}, "run_times": {"relaxation_and_ground_state": ["The learned potential PET-MAD, first guess at the structure, which DFT may not use (12 atoms): 14 s on 4 vCPUs (AMD EPYC).", "Our DFT code, r²SCAN single point, 2 runs (12 atoms): 17 s (192 k-points, light settings) and 18 s (60 k-points, spin-polarised) on 4 vCPUs (AMD EPYC).", "Our DFT code, r²SCAN single point, 3 runs (12 atoms): from 12 s (192 k-points, spin-polarised, light settings) to 15 s (528 k-points) on 16 vCPUs (AMD EPYC), summing to 40 s.", "Our DFT code, r²SCAN relaxation, 2 runs (12 atoms): 15 s (250 k-points, 5 steps) and 23 s (528 k-points, 4 steps) on 16 vCPUs (AMD EPYC).", "Our DFT code, r²SCAN single point with band energies (12 atoms, 270 k-points, bands at 384 k-points): 15 s on 16 vCPUs (AMD EPYC).", "Our DFT code, r²SCAN single point with density of states (12 atoms, 112 k-points, 896-point k-mesh for the density of states): 14 s on 16 vCPUs (AMD EPYC).", "Our DFT code, r²SCAN+SOC single point with density of states (12 atoms, 112 k-points, 896-point k-mesh for the density of states): 62 s on 16 vCPUs (AMD EPYC).", "Together these used 48 vCPU-minutes."]}}